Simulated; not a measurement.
{"formula": "Ba2MgSn6", "space_group": "P-3m1", "property": "optical response and colour of a metal", "method": {"name": "r²SCAN", "program": "dft", "known_error": "In our tests on 21 metals, its reflectance near 633 nm missed the measured one by 4 percentage points in the median, but by 19 to 28 in copper, TiN and AuAl₂, and in an earlier test by 38 in VN."}, "notes": ["The spectrum is that of independent particles, without local fields or spin–orbit coupling. The free electrons' damping isn't calculated, but taken as 0.1 eV. The transitions between bands are smeared by 0.1 eV, and their lifetimes, which would smooth peaks and dips, are left out.", "A reflectance is a flat surface's at normal incidence, and the colour is that of its mirror reflection in daylight. They and ε are means over polarisations. The film is free-standing and has that mean ε, and the sunlight is AM1.5G. The sphere is far smaller than the wavelength, and a value for a range is a mean over photon energy. The dip is the lowest clear local minimum from 390 to 750 nm, and its place is only rough.", "The lowest plasmon is taken as the first energy at which ε₁ rises through zero with an ε₂ under 2, or under 5 if that zero is sharp. The strongest peak of energy loss can lie far higher. Over 8 eV ε₁ often grazes zero, so the plasmon can be many eV wide, and another zero could have counted. Its energy hasn't been tested against measurement.", "The remaining notes are on the crystal's structure and ground state.", "r²SCAN puts grey tin, the reference for Sn, about 0.1 eV per atom too far below white tin, the metal (against the real difference in Mehl et al., arXiv:2010.07168). So a metal's formation energy can be about 0.1 eV too high for each Sn atom, as our fit to measured intermetallics also finds, with a wide scatter. That changes its energy above the hull only where elemental Sn is a competing phase."], "structure": {"cell": {"a": 7.053, "c": 6.363}, "sites": [["Ba", "2d", "1/3", "2/3", 0.1586], ["Mg", "1a", 0, 0, 0], ["Sn", "6i", 0.1805, 0.8195, 0.6613]], "relaxed_in": "r²SCAN", "starting_structure": "a calculated one from the Alexandria database"}, "values": {"unscreened_plasma_energy_of_free_electrons_eV": 4.44, "least_unscreened_plasma_energy_over_polarisations_eV": 2.54, "polarisation_of_plasmon_and_onset": "across c", "lowest_plasmon_eV": 11.38, "interband_onset_eV": null, "reflectance_percent": {"450 nm": 58, "550 nm": 60, "633 nm": 59, "650 nm": 59}, "permittivity_at_633_nm": {"ε1": -0.86, "ε2": 21}, "dip_in_reflectance": {"wavelength_nm": 460, "reflectance_percent": 58}, "interband_ε2": {"0.5 eV": 81, "0.75 eV": 42, "1 eV": 27, "1.25 eV": 23, "1.5 eV": 24, "2 eV": 21, "3 eV": 16, "5 eV": 4.7}, "plasmonic_quality_−ε1/ε2_at_633_nm": 0.04, "colour_CIELAB": {"L*": 82, "a*": -1, "b*": 1, "C*": 1}, "sunlight_absorbed_by_an_opaque_piece_percent": 38, "daylight_through_a_10_nm_film_percent": 22, "width_of_hyperbolic_range_eV": 0.0, "absorption_of_a_small_sphere_in_water_um2_per_um3": {"400 to 700 nm": 12, "700 to 1350 nm": 4.1}, "mean_interband_ε2_from_800_to_2500_nm": 35}, "ground_state": {"method": "r²SCAN", "program": "dft", "energy_above_hull_meV_per_atom": 35, "magnetic_order": "none"}, "notes_on_the_results": {"notes": ["The free electrons' plasma energy is 4.44 eV (5.1 across c and 2.5 along c). The plasmon is given for light polarised across c, where the crystal conducts best. With the transitions between bands, the lowest plasmon lies at 11.38 eV, where that polarisation's ε₁ rises through zero and ε₂, with the free electrons' part, is 0.39.", "For light polarised across c, the ε₂ of the transitions between bands is already over 1 at 0.3 eV, the lowest energy that is looked at, so no onset is given. A clear window, in which it stays under 1 just above the plasmon, is looked for only where the plasmon lies under 5 eV.", "At 633 nm, by axis, ε is −9.5 + 22i across c and 16 + 19i along c. Depending on the polarisation, it reflects 65% across c and 48% along c, a contrast of 17 points.", "The absorption of a small sphere of it in water has no strong, clear peak between 0.5 and 5 eV, but rises to 105 μm² per μm³ by 5 eV. The sphere's plasmon needs ε₁ near −3.5 and a small ε₂.", "From 0.67 eV to 2.90 eV, ε₁ is negative for one polarisation and positive for another. But to count as hyperbolic it has to be larger in size than ε₂ in both, and no such range is 0.05 eV wide. Within that stretch it comes nearest at 0.97 eV, where ε is −34 + 38i across c and 11 + 13i along c."]}, "run_times": {"this_property": ["r²SCAN single point with independent-particle optics (9 atoms, 252 k-points, 143 bands, k·p interpolation between the k-points): 94 s on 4 vCPUs (AMD EPYC)."]}}